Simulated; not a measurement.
{"material": "amorphous Tb₂O₃ on monolayer WSe₂", "family": "amorphous insulators on monolayer channels", "design": {"channel": "WSe2", "host": "Tb", "guest": null, "share": 0.1, "nitrogen": 0}, "what": "one periodic stack of partly crystallised Tb₂O₃ and monolayer WSe₂, with two interfaces", "formula": "Tb46W12H8O73Se24", "method": "A stack is periodic, with one perfect trigonal prismatic sheet of 12 formula units between the two faces of a film of the insulator. The film was melted and quenched alone by the learned potential PET-MAD, with every mass set to 25 u, and four hydrogens on each face, which extra anions balance (two H₂O in an oxide). Restraints kept it within 21 Å, the anions apart, and each hydrogen on an anion near its face. That potential, with D3's dispersion, laid the sheet on the film and set the stack's height. Then r²SCAN+rVV10 relaxed its atoms for up to about eight steps at Γ, and r²SCAN at one other k-point lined up the sheet and the film's middle by the potentials at their atoms. The insulator's edges are medians over 6 cells of the glass alone, which PET-MAD quenched and r²SCAN relaxed. They are from PBE0 with 1/ε∞ of exact exchange, in one snapshot of PET-MAD's zero-point and 300 K vibrations. The sheet is cut from the 2H crystal, as r²SCAN+rVV10 relaxes that. Its edges are the free sheet's in HSE06, each moved as spin–orbit coupling moves r²SCAN's. The code is our DFT code, but for the crystal, the spin–orbit shifts and the glass's ε∞, which are VASP's.", "check_against_measurements": {"summary": "This method failed its check, against 20 barriers for holes by photoemission on MoS₂ and WS₂ of one or more layers. A change of insulator was 1.31 eV off (root mean square), where 0.5 was allowed and predicting no change gives 1.28. The values were 1.0 eV off, and the worst, one each of TiO₂ and ZnO, 2.5 eV. Three changes of channel on silica were 0.95 eV off, against 0.57. Six conduction edges by internal photoemission were from 0.4 eV too low to 1.4 eV too high. These figures are from before hydrogen was tethered to the anions in the melt. The channel's gap, which the barrier for electrons subtracts, is unchecked, as are the density, the permittivity and the bonds.", "properties": {}}, "known_limit": "Where our DFT code holds a lanthanide's 4f shell in the core, it uses pslibrary's PAW files with an added f projector. That projector was set by agreement with VASP, so a repeat in VASP isn't wholly independent.", "caveats": ["The barriers rest on the dipoles of the film's faces, which the potential and the assumed amount of hydrogen set, and the standard errors leave that out. The potential feels no long-range field, and nothing keeps a film unpolarised. So a stack's barriers are for the film's middle, between faces whose own can differ by 2 eV. An insulator that is grown on a sheet may meet it quite differently, and its screening of the sheet's gap isn't included.", "A stack has a gap if r²SCAN gives it over 0.3 eV at its one k-point. The others are averaged in, and the mean is unsound if they are the majority.", "The learned potential treated Tb as Y. DFT has Tb with its 4f shell in the core, so the edges leave out any 4f levels.", "By our own rule, a cell is partly crystallised if its cations' strongest Bragg peak is over half a perfect crystal's. Glassy ones have 0.15 to 0.4 of it, and some lie between.", "The hybrid's gaps of these glasses can miss those of real films by about 2 eV either way. Silica's is 9.9 eV against a measured 8.9 (Afanas'ev and Stesmans, 2000).", "The quick quench leaves defects in some films, such as molecules of water, or silicon with under four anions."], "this_stack": {"electron_barrier_ev": 3.065, "hole_barrier_ev": 0.33, "r2scan_gap_at_one_k_point_ev": 1.147}, "mean_of_all_stacks": {"electron_barrier_ev": 2.622, "hole_barrier_ev": 0.774, "percent_with_a_gap": 100.0}, "partly_crystallised": true, "strongest_bragg_peak_of_the_cations": 0.546, "closest_pair_across_without_hydrogen": {"atoms": "Se–O", "angstrom": 2.81}, "hydrogens_on_no_anion": 0, "oxygens_with_two_or_more_hydrogens": 0, "quench_ps": 15.6, "structure_from_learned_potential": {"lattice_angstrom": [[11.424, 0.0, 0.0], [-5.712, 9.894, 0.0], [0.0, 0.0, 24.254]], "sites_fractional": [["W", 0.1571, 0.6684, 0.0625], ["Se", 0.8221, 0.3348, 0.9934], ["Se", 0.8199, 0.332, 0.1303], ["W", 0.3206, 0.0001, 0.0621], ["Se", 0.9901, 0.6673, 0.9952], ["Se", 0.9885, 0.6657, 0.1314], ["W", 0.1561, 0.1672, 0.0628], ["Se", 0.8215, 0.8331, 0.9952], ["Se", 0.8218, 0.8342, 0.1318], ["W", 0.3224, 0.5003, 0.0633], ["Se", 0.9883, 0.1663, 0.9942], ["Se", 0.988, 0.1692, 0.1294], ["W", 0.4888, 0.8354, 0.0629], ["Se", 0.1572, 0.501, 0.994], ["Se", 0.1547, 0.5006, 0.1304], ["W", 0.4872, 0.3339, 0.0631], ["Se", 0.1538, 0.9996, 0.9938], ["Se", 0.1556, 0.0006, 0.1317], ["W", 0.6552, 0.6674, 0.0638], ["Se", 0.3217, 0.3337, 0.9941], ["Se", 0.3209, 0.3339, 0.132], ["W", 0.82, 0.9997, 0.063], ["Se", 0.4888, 0.6673, 0.9957], ["Se", 0.4879, 0.6681, 0.132], ["W", 0.6548, 0.1661, 0.0614], ["Se", 0.3224, 0.8341, 0.9935], ["Se", 0.322, 0.8356, 0.1306], ["W", 0.8212, 0.4999, 0.0628], ["Se", 0.4875, 0.1678, 0.9938], ["Se", 0.4885, 0.1664, 0.1296], ["W", 0.9888, 0.8341, 0.0634], ["Se", 0.6537, 0.5006, 0.9955], ["Se", 0.6549, 0.4998, 0.1318], ["W", 0.9882, 0.3351, 0.0618], ["Se", 0.6552, 0.9992, 0.9933], ["Se", 0.6549, 0.002, 0.1317], ["Tb", 0.0982, 0.9608, 0.2791], ["Tb", 0.9783, 0.6632, 0.3699], ["O", 0.177, 0.8643, 0.5712], ["O", 0.2855, 0.5121, 0.6345], ["O", 0.0417, 0.3799, 0.5127], ["Tb", 0.5872, 0.2584, 0.6373], ["O", 0.1193, 0.5797, 0.355], ["O", 0.9579, 0.1209, 0.444], ["Tb", 0.9066, 0.8906, 0.4407], ["Tb", 0.6896, 0.3826, 0.4093], ["Tb", 0.5579, 0.7478, 0.498], ["O", 0.9751, 0.3894, 0.239], ["Tb", 0.3019, 0.661, 0.4024], ["Tb", 0.897, 0.419, 0.5713], ["O", 0.5714, 0.9462, 0.4852], ["O", 0.1687, 0.8557, 0.7349], ["Tb", 0.3865, 0.9931, 0.7146], ["O", 0.6802, 0.7636, 0.2766], ["O", 0.6829, 0.3447, 0.5536], ["Tb", 0.203, 0.7157, 0.7863], ["O", 0.6736, 0.0517, 0.307], ["O", 0.7224, 0.7135, 0.7711], ["Tb", 0.3809, 0.8881, 0.564], ["Tb", 0.6612, 0.5801, 0.6951], ["O", 0.7153, 0.0466, 0.8272], ["Tb", 0.1117, 0.1953, 0.3793], ["O", 0.6208, 0.9001, 0.6996], ["O", 0.2463, 0.4877, 0.2588], ["O", 0.217, 0.2623, 0.6964], ["O", 0.9297, 0.5275, 0.4506], ["Tb", 0.3509, 0.3042, 0.7704], ["O", 0.995, 0.9717, 0.3517], ["Tb", 0.2331, 0.0727, 0.5537], ["O", 0.9758, 0.0163, 0.7687], ["Tb", 0.2401, 0.532, 0.5482], ["O", 0.6624, 0.424, 0.7616], ["Tb", 0.4744, 0.7205, 0.6529], ["O", 0.5786, 0.4153, 0.4706], ["O", 0.9728, 0.6443, 0.8014], ["O", 0.2027, 0.4091, 0.4133], ["O", 0.346, 0.6306, 0.7727], ["O", 0.7484, 0.7637, 0.5065], ["Tb", 0.1212, 0.5974, 0.2662], ["O", 0.0113, 0.8913, 0.6603], ["O", 0.0477, 0.7444, 0.2839], ["O", 0.4186, 0.8982, 0.7864], ["O", 0.4417, 0.7401, 0.569], ["O", 0.8175, 0.1946, 0.5636], ["Tb", 0.6353, 0.1528, 0.5181], ["O", 0.2182, 0.2156, 0.2937], ["Tb", 0.8795, 0.4608, 0.7296], ["O", 0.0986, 0.5714, 0.7151], ["O", 0.2957, 0.1942, 0.4076], ["O", 0.3888, 0.0574, 0.5021], ["Tb", 0.9829, 0.1603, 0.5347], ["O", 0.1014, 0.8381, 0.4307], ["Tb", 0.5706, 0.838, 0.7837], ["Tb", 0.4142, 0.2438, 0.3228], ["Tb", 0.636, 0.6625, 0.3594], ["O", 0.0996, 0.5967, 0.5828], ["O", 0.6134, 0.1542, 0.7135], ["Tb", 0.9304, 0.5108, 0.8674], ["Tb", 0.4554, 0.9769, 0.2953], ["O", 0.7244, 0.8841, 0.3883], ["O", 0.8825, 0.6393, 0.5624], ["O", 0.8238, 0.6386, 0.8934], ["Tb", 0.3081, 0.5242, 0.851], ["O", 0.1666, 0.3424, 0.8018], ["O", 0.4179, 0.8832, 0.3773], ["Tb", 0.0835, 0.2678, 0.2481], ["O", 0.9721, 0.0384, 0.2401], ["Tb", 0.6485, 0.5536, 0.8337], ["O", 0.5406, 0.7044, 0.8621], ["Tb", 0.8242, 0.9811, 0.3058], ["O", 0.1497, 0.584, 0.8639], ["O", 0.9459, 0.2231, 0.7101], ["O", 0.4771, 0.6351, 0.417], ["O", 0.7587, 0.2331, 0.4376], ["O", 0.3335, 0.8236, 0.6534], ["O", 0.8142, 0.3481, 0.6523], ["O", 0.3601, 0.1558, 0.6294], ["O", 0.2946, 0.0159, 0.3147], ["O", 0.565, 0.2126, 0.2604], ["O", 0.886, 0.0315, 0.6147], ["O", 0.3442, 0.7736, 0.256], ["Tb", 0.7512, 0.1058, 0.6526], ["O", 0.8806, 0.6349, 0.6917], ["Tb", 0.1982, 0.45, 0.7166], ["Tb", 0.3538, 0.3595, 0.627], ["O", 0.4336, 0.4274, 0.8438], ["O", 0.6779, 0.3698, 0.8732], ["Tb", 0.4006, 0.4149, 0.4434], ["O", 0.5314, 0.1673, 0.3751], ["O", 0.8652, 0.3416, 0.808], ["O", 0.9539, 0.2162, 0.3241], ["O", 0.2574, 0.6948, 0.4845], ["O", 0.8342, 0.4396, 0.3403], ["O", 0.4349, 0.5177, 0.5247], ["Tb", 0.6167, 0.2201, 0.7976], ["O", 0.5704, 0.4353, 0.6253], ["Tb", 0.1014, 0.738, 0.6501], ["Tb", 0.7982, 0.2792, 0.289], ["Tb", 0.8688, 0.8328, 0.5895], ["O", 0.5328, 0.4403, 0.3594], ["O", 0.0164, 0.9735, 0.5226], ["Tb", 0.0296, 0.0844, 0.6835], ["Tb", 0.6431, 0.0229, 0.4027], ["O", 0.1966, 0.2491, 0.5626], ["O", 0.4086, 0.1551, 0.7766], ["Tb", 0.3198, 0.0086, 0.4159], ["Tb", 0.6587, 0.5303, 0.545], ["Tb", 0.955, 0.8087, 0.7525], ["O", 0.4426, 0.4868, 0.7134], ["Tb", 0.0625, 0.705, 0.5075], ["O", 0.8071, 0.6788, 0.3966], ["O", 0.5589, 0.0642, 0.6012], ["Tb", 0.9446, 0.1876, 0.795], ["O", 0.6601, 0.7057, 0.6245], ["Tb", 0.9854, 0.3765, 0.4268], ["H", 0.6879, 0.7335, 0.2405], ["H", 0.3906, 0.7346, 0.237], ["H", 0.5525, 0.2215, 0.2214], ["H", 0.3352, 0.5109, 0.2709], ["H", 0.8853, 0.7344, 0.8932], ["H", 0.7031, 0.0366, 0.8666], ["H", 0.5683, 0.7423, 0.8983], ["H", 0.6298, 0.3455, 0.9076]]}, "structure_after_r2scan": {"lattice_angstrom": [[11.424, 0.0, 0.0], [-5.712, 9.894, 0.0], [0.0, 0.0, 24.254]], "sites_fractional": [["W", 0.1425, 0.6785, 0.0635], ["Se", 0.8083, 0.3454, 0.9932], ["Se", 0.8049, 0.3429, 0.1312], ["W", 0.3049, 0.0093, 0.0612], ["Se", 0.9766, 0.6774, 0.9953], ["Se", 0.9727, 0.6764, 0.132], ["W", 0.14, 0.177, 0.0623], ["Se", 0.8062, 0.843, 0.9935], ["Se", 0.8065, 0.8438, 0.1322], ["W", 0.3053, 0.5095, 0.0637], ["Se", 0.9724, 0.1774, 0.9939], ["Se", 0.972, 0.1779, 0.1299], ["W", 0.4722, 0.8449, 0.0629], ["Se", 0.141, 0.5114, 0.9943], ["Se", 0.1398, 0.511, 0.1321], ["W", 0.4724, 0.3449, 0.0622], ["Se", 0.1377, 0.0097, 0.9931], ["Se", 0.1404, 0.0103, 0.1313], ["W", 0.6404, 0.6774, 0.0629], ["Se", 0.3056, 0.3445, 0.9934], ["Se", 0.3059, 0.3429, 0.1321], ["W", 0.805, 0.0086, 0.0627], ["Se", 0.4713, 0.6765, 0.9953], ["Se", 0.473, 0.6779, 0.132], ["W", 0.6405, 0.1774, 0.0613], ["Se", 0.3061, 0.8427, 0.9928], ["Se", 0.3071, 0.8472, 0.1317], ["W", 0.8057, 0.5101, 0.0625], ["Se", 0.4725, 0.1779, 0.9928], ["Se", 0.4722, 0.1766, 0.1291], ["W", 0.9726, 0.8439, 0.063], ["Se", 0.6394, 0.5111, 0.9938], ["Se", 0.6394, 0.5101, 0.1318], ["W", 0.9733, 0.346, 0.0627], ["Se", 0.6393, 0.0089, 0.9932], ["Se", 0.6395, 0.0117, 0.1316], ["Tb", 0.1021, 0.9574, 0.2782], ["Tb", 0.9825, 0.6645, 0.3696], ["O", 0.1799, 0.8699, 0.5717], ["O", 0.2721, 0.5016, 0.6308], ["O", 0.0383, 0.379, 0.5106], ["Tb", 0.5897, 0.2592, 0.6411], ["O", 0.1218, 0.5753, 0.3554], ["O", 0.9502, 0.114, 0.4409], ["Tb", 0.9093, 0.8864, 0.4399], ["Tb", 0.6946, 0.3873, 0.409], ["Tb", 0.5693, 0.747, 0.5003], ["O", 0.9715, 0.38, 0.2356], ["Tb", 0.3078, 0.6551, 0.4027], ["Tb", 0.9034, 0.4184, 0.5718], ["O", 0.5823, 0.9463, 0.4869], ["O", 0.182, 0.8514, 0.7358], ["Tb", 0.4138, 0.9753, 0.7152], ["O", 0.6744, 0.7524, 0.276], ["O", 0.6883, 0.3449, 0.5594], ["Tb", 0.206, 0.7111, 0.7909], ["O", 0.6769, 0.0451, 0.3068], ["O", 0.7307, 0.7209, 0.773], ["Tb", 0.3833, 0.8855, 0.5644], ["Tb", 0.6743, 0.5954, 0.694], ["O", 0.7201, 0.0398, 0.8272], ["Tb", 0.1149, 0.193, 0.3796], ["O", 0.6018, 0.8978, 0.7014], ["O", 0.2485, 0.4815, 0.2551], ["O", 0.2437, 0.2726, 0.6938], ["O", 0.929, 0.529, 0.4501], ["Tb", 0.3922, 0.319, 0.7626], ["O", 0.9954, 0.9634, 0.3496], ["Tb", 0.2431, 0.0782, 0.545], ["O", 0.9842, 0.0185, 0.7688], ["Tb", 0.241, 0.5292, 0.5446], ["O", 0.6397, 0.4187, 0.7599], ["Tb", 0.4733, 0.7103, 0.6519], ["O", 0.5774, 0.3967, 0.475], ["O", 0.9733, 0.6429, 0.8063], ["O", 0.2049, 0.4051, 0.414], ["O", 0.3478, 0.6265, 0.7793], ["O", 0.7602, 0.7572, 0.5061], ["Tb", 0.118, 0.5885, 0.2673], ["O", 0.014, 0.8875, 0.6646], ["O", 0.0497, 0.7393, 0.2819], ["O", 0.4282, 0.8947, 0.7936], ["O", 0.4386, 0.7325, 0.5669], ["O", 0.8182, 0.1903, 0.5635], ["Tb", 0.634, 0.1554, 0.5187], ["O", 0.2184, 0.2075, 0.2935], ["Tb", 0.8836, 0.4535, 0.7303], ["O", 0.1024, 0.5679, 0.7194], ["O", 0.2956, 0.1834, 0.4089], ["O", 0.397, 0.0501, 0.4993], ["Tb", 0.988, 0.163, 0.5313], ["O", 0.0998, 0.8379, 0.4304], ["Tb", 0.5758, 0.8244, 0.7854], ["Tb", 0.4178, 0.2377, 0.3241], ["Tb", 0.6302, 0.653, 0.3606], ["O", 0.1088, 0.6008, 0.5804], ["O", 0.637, 0.1604, 0.7169], ["Tb", 0.9284, 0.5032, 0.8698], ["Tb", 0.4585, 0.9683, 0.2951], ["O", 0.7248, 0.8749, 0.3881], ["O", 0.8924, 0.6404, 0.5676], ["O", 0.8242, 0.6364, 0.8991], ["Tb", 0.3084, 0.5113, 0.8531], ["O", 0.1716, 0.3393, 0.8025], ["O", 0.4248, 0.8773, 0.377], ["Tb", 0.0817, 0.2588, 0.2478], ["O", 0.9714, 0.031, 0.2362], ["Tb", 0.6562, 0.5569, 0.8342], ["O", 0.5498, 0.6909, 0.8658], ["Tb", 0.8228, 0.9702, 0.305], ["O", 0.1466, 0.5722, 0.8693], ["O", 0.9643, 0.2303, 0.7112], ["O", 0.4786, 0.6236, 0.4235], ["O", 0.761, 0.2351, 0.4386], ["O", 0.3336, 0.811, 0.6524], ["O", 0.8237, 0.3436, 0.6528], ["O", 0.3675, 0.1709, 0.6175], ["O", 0.2968, 0.0083, 0.3153], ["O", 0.5669, 0.206, 0.2595], ["O", 0.9099, 0.0445, 0.6154], ["O", 0.3411, 0.7644, 0.2535], ["Tb", 0.7636, 0.1107, 0.6518], ["O", 0.8876, 0.6319, 0.6959], ["Tb", 0.2073, 0.4483, 0.717], ["Tb", 0.3644, 0.3693, 0.6171], ["O", 0.441, 0.4204, 0.8425], ["O", 0.6772, 0.364, 0.8745], ["Tb", 0.3981, 0.4017, 0.4514], ["O", 0.5368, 0.1615, 0.3732], ["O", 0.862, 0.3371, 0.8101], ["O", 0.9561, 0.2101, 0.322], ["O", 0.2567, 0.6955, 0.4815], ["O", 0.8454, 0.4374, 0.3398], ["O", 0.4537, 0.5183, 0.5316], ["Tb", 0.6176, 0.2062, 0.8004], ["O", 0.5805, 0.4418, 0.6286], ["Tb", 0.1054, 0.7371, 0.6509], ["Tb", 0.7969, 0.2721, 0.2887], ["Tb", 0.8837, 0.8397, 0.5893], ["O", 0.5315, 0.4313, 0.3641], ["O", 0.0208, 0.9772, 0.5204], ["Tb", 0.0511, 0.0918, 0.6851], ["Tb", 0.6529, 0.0238, 0.4043], ["O", 0.2162, 0.2665, 0.5452], ["O", 0.4169, 0.1474, 0.7684], ["Tb", 0.322, 0.9971, 0.4143], ["Tb", 0.6687, 0.5303, 0.5466], ["Tb", 0.9687, 0.8127, 0.7543], ["O", 0.4548, 0.5244, 0.707], ["Tb", 0.0653, 0.7059, 0.5081], ["O", 0.8012, 0.6632, 0.3957], ["O", 0.5594, 0.0632, 0.6048], ["Tb", 0.9524, 0.1873, 0.796], ["O", 0.6725, 0.72, 0.6226], ["Tb", 0.9855, 0.3783, 0.4243], ["H", 0.6832, 0.7202, 0.2405], ["H", 0.3857, 0.7161, 0.2414], ["H", 0.5536, 0.2182, 0.2211], ["H", 0.3325, 0.4961, 0.2701], ["H", 0.891, 0.7295, 0.8922], ["H", 0.7075, 0.0301, 0.8666], ["H", 0.59, 0.7416, 0.8988], ["H", 0.6102, 0.3447, 0.9025]]}, "definitions": "The barrier for holes is the channel's valence edge less the insulator's, and that for electrons is the insulator's conduction edge less the channel's. By our own rule, the glass's valence edge passes over one filled level for every 20 anions, which in oxides usually puts it 0.2 to 0.7 eV under the highest, and with nitrogen can put it further. Its conduction edge passes over up to as many empty levels that are spread over fewer than ten atoms.", "run_times": ["r²SCAN and HSE06 on the channel in our DFT code, 2 runs (3 to 12 atoms): 24 to 45 s each on 16 vCPUs (AMD EPYC, Intel Xeon).", "melt, quench and vibrations of the glass with PET-MAD, 6 runs (95 atoms): 2,027 to 2,539 s each on 4 vCPUs (AMD EPYC).", "r²SCAN relaxation of the glass in our DFT code, 6 runs (95 atoms): 109 to 561 s each on 16 vCPUs (AMD EPYC, Intel Xeon).", "levels of the glass in our DFT code, once with HSE06 and twice with dielectric-dependent PBE0, 6 runs (95 atoms): 208 to 405 s each on 16 vCPUs (AMD EPYC).", "melt and quench of the film with PET-MAD, 16 runs (127 atoms): 1,798 to 2,448 s each on 4 vCPUs (AMD EPYC).", "relaxation of the sheet on the film with PET-MAD and D3, 16 runs (163 atoms): 345 to 627 s each on 4 vCPUs (AMD EPYC).", "r²SCAN+rVV10 relaxation of the stack in our DFT code, 16 runs (163 atoms): 105 to 261 s each on 16 vCPUs (AMD EPYC, Intel Xeon)."]}